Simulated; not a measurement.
{"formula": "AgCuZnSiTe4", "space_group": "I-4", "property": "phonon spectrum", "method": {"name": "harmonic phonons by finite displacements in r²SCAN+rVV10", "program": "The DFT code for the forces and phonopy 4.13 for the interpolation, with our own scripts for the force constants and sums", "known_error": "In our tests of r²SCAN on insulators without moments, the highest optical frequency at Γ, without any longitudinal shift, was typically 1.3% from the measured one (91 crystals) and the entropy at 298 K 1.2% (62), with nine in ten within about 6 and 4%, but one soft polar mode was 30% too low."}, "notes": ["The force constants are from frozen waves at 4 distinct wavevectors, on a superlattice that is at least 12 Å across.", "The LO–TO splitting is from Born charges and ε∞ found by perturbation theory with r²SCAN.", "The optical frequencies at Γ are without the shift of the longitudinal modes.", "The sums over the modes are given whether or not the crystal survives to each temperature, and leave out anharmonicity and thermal expansion.", "An instability between the calculated wavevectors could be missed, as could a weak one to a uniform strain.", "The Debye temperature is that of a Debye spectrum with the same mean frequency, and can lie far from the usual one, which rests on the sound waves.", "The dispersion's lines are in the reciprocal axes of the conventional cell, and run from Γ up to the wave that doubles the primitive cell. A point with * is interpolated, which is least sure for the lowest branches, and can make a real mode imaginary. At ζ = 0 the longitudinal modes have their shift for that direction.", "Wavevectors q are in the reciprocal axes of the conventional cell.", "The values leave out spin–orbit coupling.", "The remaining notes are on the crystal's structure and ground state.", "The ground state's two gaps alone don't show whether spin–orbit coupling has inverted the bands.", "r²SCAN+rVV10 puts Cu's and Ag's filled d levels too high, so such a compound's gap is typically 0.6 to 1.1 eV too narrow, and can close.", "With spin–orbit coupling a gap in r²SCAN+rVV10 is usually too narrow, unless the bands are inverted, so it needn't be nearer the real one than the gap without."], "structure": {"cell": {"a": 6.038, "c": 12.176}, "sites": [["Ag", "2a", 0, 0, 0], ["Cu", "2b", 0, 0, 0.5], ["Zn", "2c", 0, 0.5, 0.25], ["Si", "2d", 0, 0.5, 0.75], ["Te", "8g", 0.228, 0.2461, 0.6266]], "relaxed_in": "r²SCAN+rVV10", "starting_structure": "a calculated one from the Open Quantum Materials Database"}, "values": {"has_imaginary_modes": false, "highest_frequency_cm-1": 351, "optical_frequencies_at_gamma_cm-1": [41, 41, 53, 76, 76, 80, 131, 137, 137, 137, 137, 150, 158, 158, 172, 172, 172, 188, 321, 321, 345], "highest_longitudinal_frequency_at_gamma_cm-1": 351, "frequencies_at_zone_boundary_cm-1": {"q = (1/2, 1/2, 0)": [29, 34, 41, 42, 42, 53, 67, 69, 110, 117, 123, 127, 144, 153, 156, 159, 160, 166, 172, 180, 185, 326, 338, 348], "q = (0, 0, 1)": [34, 34, 38, 48, 48, 63, 63, 64, 92, 93, 140, 140, 144, 151, 153, 158, 158, 171, 173, 173, 184, 330, 330, 351], "q = (1/2, 0, 1/2)": [37, 41, 45, 52, 61, 68, 75, 77, 94, 103, 118, 130, 141, 147, 153, 159, 166, 169, 174, 177, 183, 327, 328, 334]}, "dispersion_cm-1": {"(ζ, 0, 0)": {"ζ = 0": [0, 0, 0, 41, 41, 53, 76, 77, 80, 131, 137, 137, 137, 139, 150, 158, 163, 172, 173, 176, 187, 321, 329, 345], "ζ = 1/4*": [25, 28, 44, 48, 49, 55, 70, 75, 81, 120, 129, 136, 141, 145, 149, 160, 166, 169, 174, 176, 186, 323, 331, 337], "ζ = 1/2*": [36, 41, 45, 52, 61, 68, 75, 78, 91, 107, 116, 134, 136, 149, 153, 159, 166, 169, 175, 177, 183, 327, 330, 332], "ζ = 3/4*": [36, 38, 43, 52, 56, 64, 66, 70, 96, 100, 125, 138, 138, 151, 155, 159, 164, 168, 174, 174, 183, 329, 331, 341], "ζ = 1": [34, 34, 38, 48, 48, 63, 63, 64, 92, 93, 140, 140, 144, 151, 153, 158, 158, 171, 173, 173, 184, 330, 330, 351]}, "(ζ, ζ, 0)": {"ζ = 0": [0, 0, 0, 41, 41, 53, 76, 77, 80, 131, 137, 137, 137, 139, 150, 158, 163, 172, 173, 176, 187, 321, 329, 345], "ζ = 1/8*": [16, 21, 34, 43, 47, 54, 72, 75, 82, 124, 131, 137, 141, 143, 149, 159, 164, 171, 173, 177, 187, 323, 329, 341], "ζ = 1/4*": [28, 39, 43, 46, 55, 60, 68, 76, 79, 118, 127, 134, 140, 148, 151, 159, 165, 169, 176, 176, 185, 328, 329, 338], "ζ = 3/8*": [33, 38, 43, 43, 54, 55, 62, 71, 97, 120, 124, 129, 142, 151, 156, 159, 163, 166, 174, 178, 185, 326, 335, 343], "ζ = 1/2": [29, 34, 41, 42, 42, 53, 67, 69, 110, 117, 123, 127, 144, 153, 156, 159, 160, 166, 172, 180, 185, 326, 338, 348]}, "(0, 0, ζ)": {"ζ = 0": [0, 0, 0, 41, 41, 53, 76, 76, 80, 131, 137, 137, 137, 138, 150, 158, 158, 172, 172, 174, 188, 321, 321, 351], "ζ = 1/4*": [13, 13, 24, 42, 42, 51, 74, 74, 78, 131, 136, 138, 138, 139, 152, 158, 158, 172, 172, 174, 187, 322, 322, 351], "ζ = 1/2*": [24, 24, 43, 44, 44, 50, 70, 70, 74, 122, 138, 139, 139, 143, 154, 158, 158, 172, 172, 173, 186, 326, 326, 351], "ζ = 3/4*": [31, 31, 40, 47, 47, 64, 65, 65, 76, 109, 140, 140, 142, 148, 154, 158, 158, 171, 173, 173, 185, 329, 329, 351], "ζ = 1": [34, 34, 38, 48, 48, 63, 63, 64, 92, 93, 140, 140, 144, 151, 153, 158, 158, 171, 173, 173, 184, 330, 330, 351]}}, "density_of_states": {"bin_width_cm-1": 20, "percent_of_modes": [0, 8, 14, 12, 3, 6, 8, 15, 17, 4, 0, 0, 0, 0, 0, 0, 11, 2]}, "mean_frequency_cm-1": 139, "mean_frequency_by_element_cm-1": {"Ag": 89, "Cu": 131, "Zn": 127, "Si": 305, "Te": 115}, "debye_temperature_of_the_mean_frequency_K": 267, "widest_gap_cm-1": 133, "branch_groups": [{"branches": 21, "range_cm-1": [0, 188], "kinetic_energy_percent": {"Te": 56, "Ag": 14, "Cu": 14, "Zn": 14}}, {"branches": 3, "range_cm-1": [321, 351], "kinetic_energy_percent": {"Si": 89, "Te": 10}}], "zero_point_energy_meV_per_atom": 25.9, "vibrational_free_energy_meV_per_atom": {"50 K": 25, "100 K": 18, "200 K": -8, "298 K": -45, "600 K": -202, "1000 K": -470}, "vibrational_entropy_J_per_K_mol_atoms": {"50 K": 7.4, "100 K": 17.3, "200 K": 31.5, "298 K": 40.8, "600 K": 57.7, "1000 K": 70.4}, "isochoric_heat_capacity_J_per_K_mol_atoms": {"50 K": 10.7, "100 K": 17.9, "200 K": 22.5, "298 K": 23.7, "600 K": 24.6, "1000 K": 24.8}, "isochoric_specific_heat_at_298_K_J_per_g_K": 0.245, "mean_on_site_force_constant_N_per_m": {"Ag": 67, "Cu": 75, "Zn": 72, "Si": 165, "Te": 128}, "rms_displacement_along_one_axis_at_298_K_Å": {"Ag": 0.155, "Cu": 0.136, "Zn": 0.132, "Si": 0.104, "Te": 0.113}, "rms_displacement_along_one_axis_at_0_K_Å": {"Ag": 0.05, "Cu": 0.052, "Zn": 0.052, "Si": 0.051, "Te": 0.04}, "rms_displacement_by_axis_at_298_K_Å": {"Ag": {"c": 0.161, "perpendicular to c": 0.152}, "Cu": {"c": 0.129, "perpendicular to c": 0.139}, "Zn": {"c": 0.135, "perpendicular to c": 0.13}, "Si": {"c": 0.103, "perpendicular to c": 0.105}, "Te": {"c": 0.111, "perpendicular to c": 0.114}}}, "ground_state": {"method": "r²SCAN+rVV10", "program": "dft", "energy_above_hull_meV_per_atom": 28, "magnetic_order": "none"}, "notes_on_the_results": {"notes": ["The zone's boundary is listed only where a wave doubles the cell. The softest mode there has 50% of its kinetic energy on Te, 38% on Ag and 12% on Cu, and moves the atoms mostly perpendicular to c. Ag moves furthest."]}, "run_times": {"this_property": ["r²SCAN+rVV10 single point (8 atoms, 256 k-points): 30 s on 4 vCPUs (AMD EPYC).", "r²SCAN+rVV10 single point, 58 runs: from 16 s (8 atoms, 256 k-points) to 58 s (16 atoms, 128 k-points) on 16 vCPUs (AMD EPYC), summing to 37 min.", "r²SCAN DFPT permittivity and Born charges with their ground state (8 atoms, 200 k-points, further k-points of its own for the field's response): 10 min on 16 vCPUs (Intel Xeon).", "phonopy, phonon spectrum and thermal properties from given force constants (8 atoms): 3 s on 4 vCPUs (AMD EPYC).", "phonopy, phonon density of states from given force constants (8 atoms): 3 s on 4 vCPUs (AMD EPYC).", "phonopy, phonon dispersion from given force constants (8 atoms): 1 s on 4 vCPUs (AMD EPYC).", "Together these used 13 vCPU-hours."]}}